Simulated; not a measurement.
{"formula": "TaNbMoMn", "space_group": "F-43m", "property": "orbital make-up of the electronic states", "method": {"name": "r²SCAN, with Löwdin's projections of the states", "program": "our DFT code", "known_error": "In our tests on 61 crystals, our DFT code and VASP agreed within 0.05 eV on a centre and 1 point on a share nine times in ten, but another choice of orbitals often changes a share by 10 to 60% of itself, and typically moves a centre by 0.1 eV, or by 0.3 for an early metal's d and 0.7 for a metal's p."}, "notes": ["Our DFT code projects the states on free atoms' orbitals, made orthogonal by Löwdin's method, and our own script averages over energy, so counts and shares are approximate.", "A shell's centre is the mean energy of the middle 80% of its filled states, over all its element's atoms, and its marks are the means around their 10% and 90% points. Its count includes its share of the bonds, so a formally empty shell has one too.", "Energies are from the Fermi level, and states are counted down to −12 eV, or −17 for Ta 5d, Nb 4d and Mo 4d. A shell may have gaps between its marks, so its centre is a mean and needn't be a level. Weight in a distant band can pull a mark far out, and the centre too.", "Densities of states are of both spins, and are converged to about 5%, except beside narrow peaks and in dips. Those at the Fermi level are averaged over about 0.1 eV, so beside a steep edge they take in its tail.", "The rest of the states lies in shells that aren't named, such as most elements' outer s, or in no orbital, as between the atoms. Most metals' empty p shells aren't projected on, so their neighbours' counts and shares take in part of that weight.", "These states are calculated without spin–orbit coupling, which would split Ta 5d.", "The remaining notes are on the crystal's structure and ground state.", "r²SCAN can give a metal moments that are too large, or that the real one lacks, and can choose the wrong order."], "values": {"filled_shells": {"Ta 5d": {"electrons_per_atom": 3.9, "centre_eV": -2.3, "lower_mark_eV": -4.0, "upper_mark_eV": -0.7}, "Nb 4d": {"electrons_per_atom": 4.2, "centre_eV": -2.36, "lower_mark_eV": -4.3, "upper_mark_eV": -0.7}, "Mo 4d": {"electrons_per_atom": 5.4, "centre_eV": -2.2, "lower_mark_eV": -4.1, "upper_mark_eV": -0.7}, "Mn 3d": {"electrons_per_atom": 5.8, "centre_eV": -1.69, "lower_mark_eV": -3.3, "upper_mark_eV": -0.5}}, "states_at_the_fermi_level_per_eV_per_atom": 0.36, "mean_states_per_eV_per_atom_in_ranges_from_the_fermi_level": {"−1.5 to 0 eV": 1.28, "−0.3 to 0 eV": 0.59, "0 to 0.3 eV": 0.37, "0 to 1.5 eV": 0.63}, "shares_at_the_fermi_level_percent": {"Mn 3d": 31, "Mo 4d": 18, "Nb 4d": 14, "Ta 5d": 13, "the rest": 23}, "states_at_the_fermi_level_per_eV_per_atom_of_its_element": {"Ta 5d": 0.19, "Nb 4d": 0.2, "Mo 4d": 0.26, "Mn 3d": 0.45}}, "structure": {"cell": {"a": 6.293}, "sites": [["Ta", "4a", 0, 0, 0], ["Nb", "4b", 0.5, 0.5, 0.5], ["Mo", "4c", 0.25, 0.25, 0.25], ["Mn", "4d", 0.75, 0.75, 0.75]], "relaxed_in": "r²SCAN", "starting_structure": "a calculated one from the Alexandria database"}, "ground_state": {"method": "r²SCAN", "program": "our DFT code", "energy_above_hull_meV_per_atom": 73, "magnetic_order": "ferromagnetic"}, "notes_on_the_results": {"notes": ["Within 1.5 eV of the Fermi level the density of states, per eV and atom and averaged over about 0.1 eV, is highest (1.61) at −0.90 eV. It stays above half of that from −2.63 to −0.28 eV, which reaches beyond those 1.5 eV. Within 1.5 eV of the Fermi level it is lowest (0.36) at the Fermi level."]}, "run_times": {"this_property": ["Our DFT code, r²SCAN single point with density of states (4 atoms, 10×10×10 k-mesh, 18×18×18 k-mesh for the density of states, spin-polarised): 47 s on 4 vCPUs (AMD EPYC)."]}}